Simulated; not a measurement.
{"material": "amorphous SiO₂/largely crystalline HfO₂ with an oxide layer of 75% B and 25% Tm", "family": "dipole layers between amorphous silica and largely crystalline hafnia", "design": {"dopant": "Tm", "codopant": "B", "share": 75}, "added_cations_1e14_per_cm2": {"B": 5.44, "Tm": 1.81}, "method": "Learned potentials made this structure. NEP89 quenched the two films, and PET-MAD relaxed them, and then, with every mass set to 25 u, melted the middle of the stack at 5000 K, held it at 3200 K for 4.5 ps, cooled it to 1400 K in 9 ps and then to 100 K, and relaxed it. r²SCAN in our DFT code at 500 eV (PAW, Γ point, dipole correction) then relaxed it for up to 12 steps, towards 0.12 eV/Å. Atoms tagged 0 stayed where the potentials put them, and those tagged 2 moved as one body. The undoped stacks' and crystalline oxides' values were calculated beforehand in our DFT code, with the same PAW files. A threshold shift is the vacuum step of a blank, which is the same stack with a layer of HfO₂, less this stack's. The learned potential is poor for open 4f shells, so it melted Lu in place of Tm, and only the DFT relaxation tells the two apart. There Tm is trivalent, with its 4f electrons held in the core, so their levels are left out of the gap.", "check_against_measurements": "This method missed its check: for six elements, differences between mean shifts were 0.32 V off, where 0.25 was allowed and predicting no change gives 0.44. That supports a large change's direction, and not its size. The other quantities are unchecked. No measured shift was compared for B. No measured shift was compared for Tm.", "limits": "There is no silicon channel, gate metal or fixed charge, and the layer was put at the interface by hand. The potentials have no explicit long-range electrostatics. PET-MAD's energies favour large dipoles more than r²SCAN's do, so it probably exaggerates differences between layers. The slab's free faces can set its gap. The melt's height is fixed by an assumed volume for each oxide, which the added thickness mostly repeats.", "note": "This is one small glass. Its step scatters from glass to glass by 0.6 to 1.2 V, depending on the layer, so only the mean of many is a prediction. A state's shares are as our DFT code divides it among the atoms, and another division would give other shares.", "caution": "Some of these results are doubtful; see the notes after them.", "zero_of_the_shifts": "The blank only adds HfO₂ to HfO₂, which should shift nothing, yet its vacuum step lies 0.26 ± 0.05 V from that of the stack with no layer, for an unknown cause. So the zero of these shifts is unsure by about that much, and those from the blank were mostly more negative than the measured ones. This layer's mean shift is negative from the blank and positive from the stack with no layer, so the calculation doesn't show which way it moves a threshold.", "threshold_shift_of_all_cells_V": {"mean": -0.228, "standard_error": 0.086, "cells": 127, "mean_from_the_stack_with_no_layer": 0.036}, "r2SCAN": {"vacuum_step_hafnia_less_silica_eV": -2.128, "slab_gap_eV": 4.093, "highest_filled_state_shares": {"O": 0.95, "Si": 0.02, "Hf": 0.03, "B": 0.01, "Tm": 0.0}, "lowest_empty_state_shares": {"O": 0.44, "Si": 0.0, "Hf": 0.56, "B": 0.0, "Tm": 0.0}, "threshold_shift_V": 1.129, "largest_force_left_eV_per_angstrom": 0.097, "dopants": {"B": {"effective_coordination_number": 3.09, "oxygen_bond_angstrom": 1.393, "share_of_its_oxygens_on_Si": 0.12, "share_of_its_oxygens_on_Hf": 0.71}, "Tm": {"effective_coordination_number": 5.4, "oxygen_bond_angstrom": 2.235, "share_of_its_oxygens_on_Si": 0.0, "share_of_its_oxygens_on_Hf": 0.91}}, "Si_O_Si_bridges": 45, "oxygens_on_one_Si": 6, "O_O_bonds": 0}, "structure_from_the_learned_potentials": {"cell_angstrom": [10.5, 10.5, 29.0], "elements": "O O Si Si Si Si O Si O O O Si O O O O O O O O Si Si Si Si O O O O O O O Si O O O O O O Si O Si O O O Si Si Si Si O O Si Si Si O O O Si O O O O O O Si Si Si O O O O O O Hf O O O Hf O Hf O O Hf Hf O Hf O O O O Hf O Hf Hf O O O O O O O O O O O O O O O O Hf O O Hf Hf O Hf O O O O Hf Hf Hf O Hf Hf Hf Hf O O O O O O Hf O O O O Hf Hf O O Hf B B O Tm O B B O O O B O O O O O B O O Tm", "tags": "01000011111001110101001001000010001001101101101111101111101100010011000011211122222122212221112211222121211111121222211212121221121122211211212111111111111111111111", "positions_angstrom": [[1.488, 1.186, 7.116], [3.848, 1.286, 10.387], [5.208, 3.607, 6.46], [2.001, 6.512, 8.681], [0.108, 1.765, 7.811], [2.524, 10.424, 6.891], [0.444, 3.616, 11.226], [8.167, 0.925, 12.173], [4.512, 5.152, 10.203], [3.368, 2.819, 12.596], [7.076, 2.148, 12.169], [10.142, 4.735, 8.111], [2.964, 9.984, 8.409], [10.275, 6.172, 11.381], [4.776, 9.355, 10.126], [8.032, 0.064, 10.821], [0.076, 7.246, 5.317], [1.243, 9.59, 14.705], [6.92, 10.474, 6.329], [3.508, 5.47, 12.852], [5.449, 0.636, 6.663], [6.545, 5.991, 6.602], [4.523, 9.702, 13.661], [3.738, 6.014, 6.325], [5.057, 3.62, 8.077], [6.696, 3.806, 10.044], [7.717, 6.801, 5.846], [5.443, 2.107, 5.984], [2.614, 6.814, 5.493], [1.752, 9.341, 5.959], [1.828, 7.254, 10.125], [5.653, 4.68, 9.14], [9.348, 0.839, 7.302], [1.266, 7.563, 7.685], [7.171, 8.182, 10.663], [9.539, 5.99, 7.29], [3.376, 6.123, 7.91], [6.598, 6.227, 14.86], [9.753, 4.703, 10.993], [9.103, 8.836, 6.432], [4.702, 5.589, 11.787], [0.142, 1.683, 9.436], [10.342, 3.314, 7.33], [9.849, 8.559, 10.392], [7.021, 3.698, 11.628], [9.23, 7.217, 6.246], [3.156, 1.412, 11.872], [5.677, 8.544, 11.208], [5.07, 7.136, 11.641], [9.249, 4.554, 9.447], [0.319, 2.007, 11.033], [4.172, 0.146, 9.288], [0.511, 7.579, 11.076], [8.476, 4.359, 11.918], [1.104, 8.198, 12.454], [3.358, 6.224, 17.424], [1.874, 8.298, 13.888], [7.96, 9.428, 8.526], [1.59, 1.193, 11.565], [9.635, 1.568, 12.031], [6.523, 4.466, 6.034], [3.907, 4.44, 5.898], [3.986, 0.092, 6.143], [8.329, 9.154, 10.088], [1.427, 7.761, 6.069], [8.323, 10.082, 7.1], [10.486, 9.472, 16.757], [5.886, 4.588, 12.372], [5.176, 6.732, 6.135], [1.083, 5.178, 8.721], [6.45, 5.825, 8.253], [5.37, 0.556, 8.282], [7.501, 1.525, 19.515], [8.89, 3.094, 19.395], [7.491, 4.334, 21.861], [2.26, 9.517, 16.919], [8.835, 8.349, 17.265], [0.761, 1.227, 18.091], [7.492, 8.115, 23.24], [0.496, 6.868, 21.658], [3.991, 4.34, 21.87], [5.742, 5.451, 22.144], [3.99, 8.118, 23.246], [9.338, 5.58, 20.083], [5.742, 0.206, 22.152], [0.491, 4.339, 21.87], [9.241, 1.569, 23.632], [8.615, 7.039, 15.811], [2.24, 1.574, 23.64], [3.991, 2.87, 23.264], [5.742, 1.571, 23.63], [0.357, 6.717, 19.493], [0.135, 2.196, 19.691], [2.452, 0.264, 19.932], [2.242, 9.266, 23.677], [2.241, 4.019, 23.683], [3.747, 3.566, 18.585], [7.897, 9.631, 15.709], [9.238, 4.014, 23.682], [0.494, 9.593, 21.86], [3.984, 1.621, 21.677], [7.188, 9.332, 18.194], [2.24, 6.824, 23.623], [2.098, 7.958, 19.393], [7.49, 1.616, 21.675], [9.34, 0.605, 20.087], [7.805, 6.922, 18.422], [5.791, 5.922, 19.937], [6.266, 2.999, 18.886], [6.278, 0.078, 16.686], [6.78, 2.063, 16.013], [3.979, 6.869, 21.659], [1.675, 5.895, 16.45], [0.493, 8.116, 23.245], [5.743, 9.262, 23.672], [2.241, 0.212, 22.158], [7.491, 9.589, 21.854], [1.386, 4.026, 17.942], [0.163, 6.565, 17.511], [3.99, 9.593, 21.86], [3.783, 6.765, 19.281], [0.491, 2.869, 23.264], [3.938, 1.621, 19.555], [9.242, 6.819, 23.612], [1.219, 9.689, 18.622], [9.241, 5.45, 22.144], [2.241, 5.456, 22.149], [5.056, 3.123, 16.962], [4.961, 8.324, 19.225], [5.744, 4.016, 23.683], [9.3, 2.535, 16.127], [10.024, 8.53, 19.133], [5.74, 6.822, 23.61], [0.493, 1.621, 21.677], [7.491, 2.867, 23.26], [5.03, 4.484, 15.25], [2.237, 5.324, 19.854], [9.24, 9.259, 23.67], [8.039, 1.104, 17.6], [6.767, 7.912, 19.719], [9.243, 0.206, 22.153], [3.48, 8.466, 13.77], [7.49, 6.863, 21.656], [3.344, 3.959, 14.165], [1.188, 9.5, 16.067], [6.125, 5.245, 15.674], [1.578, 4.329, 15.131], [1.023, 2.59, 16.404], [5.694, 9.422, 12.575], [7.663, 7.105, 14.867], [7.915, 9.417, 14.327], [6.513, 4.805, 16.92], [3.638, 0.366, 12.983], [3.376, 2.647, 15.862], [2.368, 3.952, 19.048], [5.195, 10.06, 15.1], [8.099, 10.495, 13.502], [2.086, 2.885, 19.968], [1.604, 7.074, 14.901], [7.712, 8.123, 13.913], [8.151, 2.003, 16.518], [5.716, 0.59, 20.106], [4.794, 1.121, 17.701], [7.518, 4.818, 18.928]]}, "structure_after_r2SCAN": {"cell_angstrom": [10.5, 10.5, 29.0], "elements": "O O Si Si Si Si O Si O O O Si O O O O O O O O Si Si Si Si O O O O O O O Si O O O O O O Si O Si O O O Si Si Si Si O O Si Si Si O O O Si O O O O O O Si Si Si O O O O O O Hf O O O Hf O Hf O O Hf Hf O Hf O O O O Hf O Hf Hf O O O O O O O O O O O O O O O O Hf O O Hf Hf O Hf O O O O Hf Hf Hf O Hf Hf Hf Hf O O O O O O Hf O O O O Hf Hf O O Hf B B O Tm O B B O O O B O O O O O B O O Tm", "tags": "01000011111001110101001001000010001001101101101111101111101100010011000011211122222122212221112211222121211111121222211212121221121122211211212111111111111111111111", "positions_angstrom": [[1.488, 1.186, 7.116], [3.837, 1.333, 10.322], [5.208, 3.607, 6.46], [2.001, 6.512, 8.681], [0.108, 1.765, 7.811], [2.524, 10.424, 6.891], [0.438, 3.702, 11.226], [8.167, 1.034, 12.103], [4.505, 5.204, 10.16], [3.332, 3.001, 12.397], [7.059, 2.226, 12.133], [10.142, 4.735, 8.111], [2.964, 9.984, 8.409], [10.262, 6.257, 11.351], [4.775, 9.369, 10.118], [8.078, 0.143, 10.77], [0.076, 7.246, 5.317], [1.243, 9.881, 14.466], [6.92, 10.474, 6.329], [3.421, 5.656, 12.683], [5.449, 0.636, 6.663], [6.545, 5.991, 6.602], [4.497, 9.837, 13.549], [3.738, 6.014, 6.325], [5.057, 3.62, 8.077], [6.696, 3.833, 10.046], [7.717, 6.801, 5.846], [5.443, 2.107, 5.984], [2.614, 6.814, 5.493], [1.752, 9.341, 5.959], [1.842, 7.27, 10.108], [5.653, 4.68, 9.14], [9.348, 0.839, 7.302], [1.266, 7.563, 7.685], [7.216, 8.253, 10.678], [9.539, 5.99, 7.29], [3.376, 6.123, 7.91], [6.519, 6.416, 14.588], [9.737, 4.781, 10.988], [9.103, 8.836, 6.432], [4.696, 5.677, 11.717], [0.136, 1.727, 9.434], [10.342, 3.314, 7.33], [9.866, 8.611, 10.278], [7.004, 3.778, 11.629], [9.23, 7.217, 6.246], [3.149, 1.541, 11.784], [5.718, 8.606, 11.188], [5.156, 7.191, 11.622], [9.24, 4.587, 9.448], [0.317, 2.094, 11.009], [4.172, 0.146, 9.288], [0.501, 7.648, 10.985], [8.45, 4.461, 11.916], [1.053, 8.404, 12.296], [3.2, 6.484, 17.117], [1.822, 8.538, 13.703], [7.96, 9.428, 8.526], [1.579, 1.277, 11.556], [9.63, 1.683, 12.011], [6.523, 4.466, 6.034], [3.907, 4.44, 5.898], [3.986, 0.092, 6.143], [8.354, 9.213, 10.066], [1.427, 7.761, 6.069], [8.323, 10.082, 7.1], [10.433, 9.654, 16.471], [5.834, 4.649, 12.346], [5.176, 6.732, 6.135], [1.083, 5.178, 8.721], [6.45, 5.825, 8.253], [5.37, 0.556, 8.282], [7.404, 1.767, 19.196], [8.764, 3.377, 19.084], [7.376, 4.674, 21.547], [2.2, 9.867, 16.696], [8.8, 8.513, 17.009], [0.622, 1.503, 17.785], [7.376, 8.455, 22.926], [0.381, 7.208, 21.344], [3.876, 4.679, 21.556], [5.627, 5.79, 21.83], [3.874, 8.458, 22.932], [9.22, 5.894, 19.776], [5.626, 0.546, 21.838], [0.376, 4.678, 21.556], [9.126, 1.909, 23.319], [8.562, 7.143, 15.588], [2.125, 1.914, 23.326], [3.876, 3.21, 22.95], [5.626, 1.911, 23.316], [0.282, 6.992, 19.219], [0.025, 2.512, 19.368], [2.33, 0.582, 19.642], [2.126, 9.606, 23.363], [2.126, 4.358, 23.369], [3.633, 3.87, 18.275], [7.764, 9.7, 15.561], [9.122, 4.354, 23.368], [0.379, 9.932, 21.546], [3.868, 1.96, 21.363], [7.213, 9.702, 18.075], [2.124, 7.163, 23.31], [2.013, 8.251, 19.11], [7.374, 1.956, 21.361], [9.254, 0.909, 19.776], [7.636, 7.207, 18.14], [5.64, 6.216, 19.653], [6.136, 3.252, 18.616], [6.196, 0.295, 16.507], [6.634, 2.28, 15.688], [3.864, 7.208, 21.346], [1.51, 6.102, 16.192], [0.378, 8.456, 22.931], [5.628, 9.602, 23.358], [2.126, 0.552, 21.844], [7.376, 9.929, 21.54], [1.247, 4.283, 17.64], [0.019, 6.848, 17.248], [3.874, 9.933, 21.546], [3.688, 7.056, 18.943], [0.376, 3.209, 22.951], [3.832, 1.93, 19.255], [9.127, 7.159, 23.298], [1.111, 9.977, 18.37], [9.126, 5.79, 21.83], [2.126, 5.796, 21.835], [4.94, 3.359, 16.685], [4.869, 8.604, 18.76], [5.629, 4.356, 23.369], [9.146, 2.839, 15.781], [9.937, 8.792, 18.876], [5.624, 7.162, 23.297], [0.378, 1.961, 21.364], [7.376, 3.207, 22.947], [4.861, 4.756, 15.035], [2.121, 5.616, 19.531], [9.125, 9.599, 23.356], [7.937, 1.412, 17.273], [6.643, 8.25, 19.414], [9.128, 0.546, 21.839], [3.429, 8.622, 13.58], [7.374, 7.202, 21.342], [3.208, 4.149, 13.95], [1.154, 9.769, 15.824], [6.005, 5.47, 15.413], [1.426, 4.563, 14.845], [0.864, 2.812, 16.066], [5.704, 9.538, 12.518], [7.63, 7.236, 14.632], [7.869, 9.528, 14.176], [6.413, 5.03, 16.65], [3.685, 0.577, 12.936], [3.231, 2.862, 15.626], [2.252, 4.235, 18.737], [5.115, 10.155, 15.005], [8.094, 10.647, 13.448], [1.979, 3.182, 19.663], [1.479, 7.346, 14.72], [7.739, 8.261, 13.693], [8.005, 2.285, 16.171], [5.6, 0.868, 19.808], [4.693, 1.38, 17.432], [7.382, 5.09, 18.666]]}, "notes_on_the_results": {"known_limit": "Where our DFT code holds a lanthanide's 4f shell in the core, it uses pslibrary's PAW files with an added f projector. That projector was set by agreement with VASP, so a repeat in VASP isn't wholly independent. "}, "run_times": ["melt and quench of 2 cells with the learned potential PET-MAD, 64 runs (164 atoms): 2,099 to 4,952 s each on 4 vCPUs (AMD EPYC, Intel Xeon).", "r²SCAN relaxation in our DFT code, 128 runs (164 atoms): 104 to 811 s each on 16 vCPUs (AMD EPYC, Intel Xeon).", "HSE06 single point in our DFT code, 4 runs (164 atoms): 453 to 1,046 s each on 16 vCPUs (AMD EPYC, Intel Xeon)."]}